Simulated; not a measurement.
{"formula": "Sc3InS6", "space_group": "R3", "property": "point defect", "of": {"defect": "In on S's site", "site": ["S", "9b", 0.0107, 0.3102, 0.0975]}, "method": {"name": "r²SCAN supercell at one k-point, searched from several starting structures in PBEsol, corrected for its size, and set against HSE06's band edges", "program": "VASP 6.6.1, with our DFT code for the band edges and the permittivity, and pydefect 0.10.1 for the correction"}, "notes": ["The remaining notes are on the crystal's structure and ground state.", "The gap in r²SCAN is typically 20 to 30% too narrow, by our tests."], "caution": "Some of these results are doubtful; see the notes after them.", "structure": {"cell": {"a": 6.495, "c": 17.626}, "sites": [["Sc", "3a", 0, 0, 0], ["Sc", "3a", 0, 0, 0.1958], ["Sc", "3a", 0, 0, 0.5049], ["In", "3a", 0, 0, 0.7017], ["S", "9b", 0.0015, 0.69, 0.5972], ["S", "9b", 0.0107, 0.3102, 0.0975]], "relaxed_in": "r²SCAN", "starting_structure": "a calculated one from the Alexandria database"}, "values": {"host_band_gap_eV": 2.4, "stable_charges": [3, 2, 1, 0], "further_charges_may_be_stable": true, "transition_levels": [{"charges": "+3/+2", "above_valence_band_eV": 1.53, "below_conduction_band_eV": 0.87}, {"charges": "+2/+1", "above_valence_band_eV": 1.58, "below_conduction_band_eV": 0.82}, {"charges": "+1/0", "above_valence_band_eV": 2.38, "below_conduction_band_eV": 0.03, "kind": "shallow donor"}], "formation_energy_with_fermi_level_at_valence_band_top_eV": {"+3": -2.03, "+2": -0.5, "+1": 1.08, "0": 3.46}, "formation_energy_with_fermi_level_in_mid_gap_eV": null, "growth_for_these_energies": {"favours_the_defect": "most", "chemical_potentials_from_elements_at_0_K_eV": {"In": -0.38, "S": -1.03}, "in_equilibrium_with": ["the phases into which the crystal would decompose, in its place", "solid In₂S₃ from the Materials Project", "solid InS from the Materials Project"]}, "opposite_growth": {"chemical_potentials_from_elements_at_0_K_eV": {"In": -1.92, "S": 0.0}, "in_equilibrium_with": ["the phases into which the crystal would decompose, in its place", "elemental S", "solid In₂S₃ from the Materials Project"], "adds_to_formation_energy_eV": 2.57}, "unpaired_electrons": {"+3": 0, "+2": 1, "+1": 0}, "capture_of_a_carrier": {"charge_before": 2, "captures": "hole", "zero_phonon_line_eV": 1.53, "relaxation_energy_eV": 0.46, "mean_phonon_energy_meV": 28, "huang_rhys_factor": 16.6, "classical_barrier_to_nonradiative_capture_eV": 0.62, "emission_peak_if_radiative_eV": 1.07, "emission_width_at_300_K_eV": 0.38}}, "ground_state": {"method": "r²SCAN", "program": "our DFT code", "energy_above_hull_meV_per_atom": 45, "magnetic_order": "none"}, "notes_on_the_results": {"notes": ["Charges from +3 to −3 were calculated, in a supercell of 50 atoms whose images lie 9.5 Å apart. There, at one mean-value k-point, away from Γ, VASP relaxed 18 defect structures with PBEsol, and then, with r²SCAN, the best at each charge that the defect held. A relaxation stops, often at its first step in the second functional, once it is predicted to gain under 4 meV more in the first or 8 meV in the second, and that gain is counted. One that runs out of steps may have up to 50 meV left. The size correction (after Kumagai and Oba) uses a static permittivity of 20 to 23 by axis. Of two sites it is on the one that is lowest at a charge of −3, by 0.46 eV in PBEsol. Its other charges were started only there, and on another site its levels may differ.", "Aligned by the mean electrostatic potential, HSE06's valence-band top lies 0.33 eV below r²SCAN's, and its conduction-band bottom 0.28 eV above r²SCAN's, whose gap is 1.80 eV with the supercell's settings. Unless it is said below, a deep level stays put while those edges move, so its depth changes by that edge's shift.", "The level (+1/0) is shallow: no deeper state of its electron was found by a search that began in PBEsol, and a hydrogen-like model with a calculated band mass of 0.79 free-electron masses binds it by roughly 0.025 eV.", "At a charge of +1, it has 3 S at 2.61 to 2.88 Å, 1 In at 2.88 Å and 1 Sc at 2.89 Å, where S had 1 In at 2.56 Å and 3 Sc at 2.57 to 2.63 Å (of which 2 Sc are now 3.27 to 4.22 Å away), and lies 1.5 Å off the site. At a charge of +2, with one unpaired electron, it has 3 S at 2.62 to 2.86 Å, 1 Sc at 2.94 Å and 1 In at 2.96 Å, where S had 1 In at 2.56 Å and 3 Sc at 2.57 to 2.63 Å (of which 2 Sc are now 3.28 to 4.28 Å away), and lies 1.6 Å off the site. At a charge of +3, it has 4 S at 2.63 to 3.08 Å and 1 Sc at 2.96 Å, where S had 1 In at 2.56 Å and 3 Sc at 2.57 to 2.63 Å (of which 2 Sc are now 3.25 to 4.28 Å away and 1 In is now 3.22 Å away), and lies 1.6 Å off the site.", "These energies put the crystal 45 meV per atom above its competing phases of other formulas, so it is taken as level with them, which narrows the chemical potentials' range or fixes them.", "At a charge of +2 the defect can capture a hole from the valence-band top, which frees 1.53 eV. The atoms then move, by 4.0 amu^½ Å in mass-weighted distance, and give 0.46 eV to phonons, so the emission peaks at 1.07 eV. Of that relaxation, 0.19 eV is the correction for the cell's size, mostly for the ions' polarisation beyond it. The motion and its forces are only those within the cell. By the forces that set off that motion, the phonons' mean energy is 28 meV, and so the Huang–Rhys factor is 17. That makes the band 0.27 eV wide at half its height in the cold, and 0.38 eV at 300 K. The two states' parabolas cross 0.62 eV up, which is the classical barrier to capture without light. Any error in HSE06's gap passes into these energies. Stiff modes rule the phonons' mean energy, so the Huang–Rhys factor is a lower bound. In our tests in GaN, this method's emission peaks were 0.15 to 0.9 eV too low.", "A separate search, for the crystal's doping limits, found this defect lower, with a formation energy at the valence-band top of −3.32 eV at a charge of +5 and −2.45 eV at +4, though perhaps on another site. So a stable charge or a level may be missing or wrong here.", "These numbers aren't settled, and are only for information. In mid-gap the formation energy came out at 1.57 eV.", "With the Fermi level less than 0.68 eV above the valence-band top its energy is below zero, so it would form until it had pushed the Fermi level back.", "The charge +2 is stable by only 0.03 eV, which is within this method's error, so it may not be stable at all. No charge more positive than +3 was calculated, though it may reach one, so a level may be missing, and the formation energy too high. Only the nearest neighbours are listed, so longer bonds may be left out. HSE06 often makes so wide a gap too narrow, by a few tenths of an eV or, in the widest, by over 2 eV, so levels may lie further from one edge or both than is given, and one just inside the true gap may be missed. The edges' error also passes into the formation energies of charged states, and of those with a shallow or localised carrier."], "on_the_method": {"known_error": "This sort of defect wasn't checked systematically, but donors' levels deeper than 0.1 eV were 0.4 eV from measured ones on average, and anion vacancies' 0.6 eV; formation energies were 0.5 eV off for Schottky and Frenkel pairs, nearly all in halides, and a like calculation of neutral oxygen vacancies was 0.8 eV off."}}, "run_times": {"this_property": ["Our DFT code, r²SCAN single point (10 atoms, 50 k-points): 7 s on 4 vCPUs (Intel Xeon 6975P-C).", "Our DFT code, HSE06 single point with band energies (10 atoms, 50 k-points, bands at 2 k-points): 57 s on 16 vCPUs (AMD EPYC).", "Our DFT code, r²SCAN single point with band energies (10 atoms, 98 k-points, bands at 4 k-points): 12 s on 4 vCPUs (Intel Xeon Platinum 8259CL).", "Our DFT code, r²SCAN DFPT Γ-point phonons, permittivity and Born charges with their ground state (10 atoms, 81 k-points, further k-points of its own for the field's response): 5 s on one H100 GPU.", "pydefect, finite-size charge corrections, 21 runs: 2 to 4 s each on 4 vCPUs (AMD EPYC), summing to 53 s.", "Its runs, timed or not, include those on the perfect crystal, and any on an element, but not those behind its hull of competing phases."]}}